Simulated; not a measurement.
{"formula": "ZrSbH", "space_group": "P-6m2", "property": "Bader charges", "method": {"name": "r²SCAN, with Bader's analysis of the density", "program": "our DFT code", "known_error": "In our tests on over 100 crystals, our DFT code's and VASP's mean charges of an element differed by 0.01 e in the median, and by about 0.3 e at most, in perchlorates, where our DFT code's match a calculation with all the electrons."}, "notes": ["A Bader charge is not an oxidation state: in a salt it's usually smaller, and in an alloy it also counts how the atoms share the space.", "Our own script averages the atoms' charges, and gives any maximum of the density on a bond between two like atoms of a non-metal or metalloid to those atoms.", "Electrons between the atoms, as in an electride, count as an atom's unless the density has a maximum there.", "The values leave out spin–orbit coupling."], "caution": "The crystal's structure or ground state is in some doubt; see the notes after the results.", "values": {"mean_charges_e": {"Zr": 1.64, "Sb": -1.06, "H": -0.58}, "mean_basin_volumes_Å3": {"Zr": 14.1, "Sb": 28.4, "H": 6.7}}, "structure": {"cell": {"a": 3.781, "c": 3.972}, "sites": [["Zr", "1a", 0, 0, 0], ["Sb", "1d", "1/3", "2/3", 0.5], ["H", "1e", "2/3", "1/3", 0]], "relaxed_in": "r²SCAN", "starting_structure": "a calculated one from the Alexandria database"}, "ground_state": {"method": "r²SCAN", "program": "our DFT code", "energy_above_hull_meV_per_atom": 0, "magnetic_order": "none"}, "notes_on_the_results": {"notes": ["The remaining notes are on the crystal's structure and ground state.", "The ground state's bands, in r²SCAN, touch or overlap only slightly, and that functional can close a real gap."]}, "run_times": {"this_property": ["Our DFT code, r²SCAN single point with Bader charges (3 atoms, 5,100 k-points): 7 s on 4 vCPUs (AMD EPYC)."]}}